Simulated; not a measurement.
{"formula": "K3Ho2YO6", "space_group": "C2/m", "property": "Bader charges", "method": {"name": "r²SCAN, with Bader's analysis of the density", "program": "our DFT code", "known_error": "In our tests on ten compounds of lanthanides with 4f in the core, our DFT code's charge on the lanthanide was 0.03 to 0.08 e higher than VASP's, and no other element's differed by more."}, "notes": ["A Bader charge is not an oxidation state: in a salt it's usually smaller, and in an alloy it also counts how the atoms share the space.", "Our own script averages the atoms' charges, and gives any maximum of the density on a bond between two like atoms of a non-metal or metalloid to those atoms.", "The remaining notes are on the crystal's structure and ground state.", "Ho is calculated as trivalent, with its 4f electrons held in the core, so their moment and levels are left out. Its PAW file is pslibrary's, regenerated with an added f projector that was set by agreement with VASP.", "The gap in r²SCAN is usually too narrow, but the 4f levels that are left out, above all Pr's and Tb's, can really lie inside a wide gap, and make the real one narrower still."], "values": {"mean_charges_e": {"K": 0.81, "Ho": 2.12, "Y": 2.16, "O": -1.47}, "mean_basin_volumes_Å3": {"K": 18.4, "Ho": 13.4, "Y": 12.7, "O": 15.9}}, "structure": {"cell": {"a": 5.956, "b": 10.316, "c": 6.5, "beta": 107.78}, "sites": [["K", "2a", 0, 0, 0], ["K", "4g", 0, 0.3331, 0], ["Ho", "4h", 0, 0.1667, 0.5], ["Y", "2d", 0, 0.5, 0.5], ["O", "4i", 0.2269, 0, 0.6857], ["O", "8j", 0.2294, 0.3325, 0.6856]], "relaxed_in": "r²SCAN", "starting_structure": "a calculated one from the Alexandria database"}, "ground_state": {"method": "r²SCAN", "program": "our DFT code", "energy_above_hull_meV_per_atom": 0, "magnetic_order_without_4f_moments": "none"}, "run_times": {"this_property": ["Our DFT code, r²SCAN single point with Bader charges (12 atoms, 200 k-points): 24 s on 4 vCPUs (Intel Xeon)."]}}